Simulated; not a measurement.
{"formula": "GdBi2O4Cl", "space_group": "P4/mmm", "property": "relaxed structure and formation energy", "method": {"name": "r²SCAN", "program": "dft", "known_error": "On oxides and halides in our tests, it missed measured formation enthalpies by 0.07 eV per atom and volumes by 1% on average. Its competing phases and elements may have used one too. Put on one zero, their energies agreed within 0.13 meV per atom in nine of ten, but about one magnetic run in fifty ended in another state."}, "notes": ["A learned potential took the relaxation's first steps, and DFT finished it. No distortion of lower symmetry was looked for, except any that an order of spins or orbitals brings, so the crystal may be unstable against one.", "The values with spin–orbit coupling rest on a further run, with no atom moved and the spins started along c. All the others leave it out. In our tests on four compounds of Pb, formation energies lay 0.12 eV per atom below measured enthalpies on average without the coupling, and 0.03 below with it.", "The hull is built from a list of measured and predicted phases of these elements, in the same method. Most of those were relaxed by a learned potential and then loosely by DFT, which in a few left the potential's cell as it was.", "Without spin–orbit coupling, which lowers free atoms of Tl, Pb, Bi and Po, the cohesive energy is too high.", "Our list of phases has no other structure of this formula, so none was compared.", "Its gap is called direct or indirect in the zone of the magnetic cell, which is twice as large as the crystal's primitive cell and folds its bands.", "The gap in r²SCAN is typically 20 to 30% too narrow, by our tests.", "With spin–orbit coupling a gap in r²SCAN is usually too narrow, so it needn't be nearer the real one than the gap without.", "r²SCAN can choose the wrong magnetic order, or give one to a crystal that really has none."], "structure": {"cell": {"a": 3.885, "c": 9.02}, "sites": [["Gd", "1a", 0, 0, 0], ["Bi", "2h", 0.5, 0.5, 0.2787], ["O", "4i", 0, 0.5, 0.157], ["Cl", "1b", 0, 0, 0.5]], "relaxed_in": "r²SCAN", "before_relaxation": {"source": "a measured one from the Crystallography Open Database", "space_group": "P4/mmm", "cell": {"a": 3.876, "c": 8.922}, "sites": [["Gd", "1a", 0, 0, 0], ["Bi", "2h", 0.5, 0.5, 0.2824], ["O", "4i", 0, 0.5, 0.157], ["Cl", "1b", 0, 0, 0.5]]}}, "values": {"formation_energy_eV_per_atom": -2.193, "energy_above_hull_meV_per_atom": 0, "cohesive_energy_eV_per_atom": 4.85, "band_gap_eV": 1.79, "gap_is_direct": true, "least_direct_gap_eV": 1.79, "density_g_per_cm3": 8.23, "volume_Å3_per_atom": 17.02, "magnetic_order": "antiferromagnetic", "kind_of_order_is_decided_in_this_method": true, "net_moment_μB_per_formula_unit": 0.0, "formation_energy_with_spin_orbit_eV_per_atom": -2.082, "band_gap_with_spin_orbit_eV": 1.63, "dimensions_of_bonding": 3, "is_polar": false, "nearest_neighbours_Å": {"Bi–O": 2.23, "Gd–O": 2.4, "Bi–Cl": 3.4}, "neighbours": {"Gd": "8 O at 2.40 Å [GdO₈ cube]", "Bi": "4 O at 2.23 Å and 4 Cl at 3.40 Å", "O": "2 Bi at 2.23 Å and 2 Gd at 2.40 Å", "Cl": "8 Bi at 3.40 Å"}, "shortest_distances_of_other_pairs_Å": {"Gd–Bi": 3.72, "Gd–Gd": 3.88, "Bi–Bi": 3.88}, "lowest_mixture_of_other_formulas": [{"formula": "Gd3Bi5O12", "space_group": "I-43m", "share_of_atoms": 0.625, "formation_energy_eV_per_atom": -2.237, "structure_is_by_analogy": true}, {"formula": "GdBi3O4Cl4", "space_group": "Pmm2", "share_of_atoms": 0.375, "formation_energy_eV_per_atom": -1.915, "structure_is_from": "our own calculations"}], "energy_above_that_mixture_meV_per_atom": -76}, "measured": ["Measured at an unlisted temperature: a = 3.876 Å and c = 8.922 Å (Schmidt et al., Zeitschrift für anorganische und allgemeine Chemie 626, 125, 2000; COD 1526493). The relaxed volume is 1.6% larger. In the measured cell, the relaxed fractional coordinates put every atom within 0.04 Å of its measured place.", "Measured: band gap 2.34 eV (powder, diffuse reflectance).", "Measured: volume 16.75 Å³/atom (diffraction)."], "notes_on_the_results": {"notes": ["The lowest orders that were compared lie within 1 meV per magnetic atom of each other, so in this method the crystal would order only below about 10 K, if at all, unless other pairs of spins couple more strongly.", "Through its 8 O, Gd shares edges with 4 Gd and 8 Bi. Through its 4 O and 4 Cl, Bi shares faces with 5 Bi, edges with 4 Gd and 4 Bi, and corners with 8 Bi.", "The formation energy is relative to ferromagnetic hcp Gd, rhombohedral Bi, O₂ molecules and Cl₂ molecules.", "The relaxed crystal is itself among the listed phases, one from the Materials Project, and the Materials Project or the COD lists a sample in its space group."]}, "run_times": {"relaxation_and_ground_state": ["r²SCAN single point, 9 runs (spin-polarised): from 8 s (8 atoms, 72 k-points) to 12 s (16 atoms, 54 k-points, light settings) on 4 vCPUs (AMD EPYC), summing to 86 s.", "r²SCAN relaxation (8 atoms, 72 k-points, spin-polarised, 6 steps): 18 s on 4 vCPUs (AMD EPYC).", "r²SCAN relaxation, 2 runs (spin-polarised, 2 steps): 7 s (8 atoms, 294 k-points) and 8 s (16 atoms, 147 k-points) on 16 vCPUs (AMD EPYC).", "r²SCAN single point with band energies, 3 runs (16 atoms, 147 k-points, spin-polarised): from 9 s (bands at 10 k-points) to 13 s (bands at 49 k-points) on 16 vCPUs (AMD EPYC), summing to 32 s.", "r²SCAN single point with band energies (16 atoms, 32 k-points, bands at 8 k-points, spin-polarised): 17 s on 4 vCPUs (AMD EPYC).", "r²SCAN+SOC single point with band energies, 2 runs (16 atoms, 32 k-points): 57 s (bands at 8 k-points) and 3.2 min (with a search for the band edges over many further k-points) on 16 vCPUs (AMD EPYC).", "Together these used 88 vCPU-minutes."]}}